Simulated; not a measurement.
{"formula": "Ti4FeCu", "space_group": "P4/mmm", "property": "plasma frequency and Fermi velocity", "method": {"name": "r²SCAN", "program": "The DFT code and BoltzTraP2 26.3.1", "known_error": "In our tests on 28 metals, its plasma frequencies missed the measured ones by 13% in the median and were mostly too high, most of all in the magnets Fe and FeSn, at 1.7 and 2.6 times the measured."}, "notes": ["BoltzTraP2 interpolated the bands from 225 irreducible k-points. The sums over the Fermi surface are at 300 K, without spin–orbit coupling. The plasma frequency is Drude's, unscreened. All electrons are taken to have one mean free path λ, which isn't calculated. Correlations that make electrons heavier are left out.", "The remaining notes are on the crystal's structure and ground state.", "r²SCAN puts the magnetic metals Cr, Fe and Co too low in energy beside many of their compounds, so one that has been made can seem unstable, most of all where that element is among its competing phases."], "values": {"plasma_frequency_eV": 3.58, "rms_fermi_velocity_1e5_m_per_s": 3.6, "resistivity_times_mean_free_path_1e-16_ohm_m2": 14.4, "lowest_plasma_frequency_eV": 2.4, "highest_plasma_frequency_eV": 4.04, "resistivity_times_mean_free_path_along_best_axis_1e-16_ohm_m2": 11.0, "resistivity_times_mean_free_path_along_worst_axis_1e-16_ohm_m2": 36.4}, "structure": {"cell": {"a": 2.941, "c": 10.161}, "sites": [["Ti", "2g", 0, 0, 0.3303], ["Ti", "2h", 0.5, 0.5, 0.1447], ["Fe", "1a", 0, 0, 0], ["Cu", "1d", 0.5, 0.5, 0.5]], "relaxed_in": "r²SCAN", "starting_structure": "a calculated one from the Open Quantum Materials Database"}, "ground_state": {"method": "r²SCAN", "program": "dft", "energy_above_hull_meV_per_atom": 36, "magnetic_order": "none"}, "notes_on_the_results": {"notes": ["The plasma frequency is 4.04 eV in the ab plane and 2.40 along c, with a root mean square of 3.58. On their own k-mesh, these sums have 0.55 states per eV and atom at the Fermi level.", "The resistivity times λ is 11.0 × 10⁻¹⁶ Ω m² in the ab plane and 36.4 along c, with a harmonic mean of 14.4."]}, "run_times": {"this_property": ["r²SCAN single point with band energies, 3 runs (6 atoms, 484 k-points): from 12 s (bands at 90 k-points) to 16 s (bands at 320 k-points) on 4 vCPUs (AMD EPYC), summing to 40 s.", "BoltzTraP2, band interpolation and Boltzmann transport, 2 runs (6 atoms): 5 s (7 bands, 90 irreducible k-points) and 5 s (6 bands, 225 irreducible k-points) on 4 vCPUs (AMD EPYC).", "Together these used 3.3 vCPU-minutes."]}}